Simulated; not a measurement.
{"series": "Guests making the same hops into vacancies of amorphous TiB₂, in which only the guest changes", "guest": "Li", "host": "amorphous TiB₂", "what": "One Li atom on a site of Ti, hopping into a vacancy of that site's element beside it. A real glass needn't diffuse by vacancies, which can close up, above all when it's warm.", "method": "Plane-wave PAW DFT in our DFT code, in neutral cells at the host's own lattice, with a Gaussian smearing of 0.1 eV and no vibrational terms. r²SCAN relaxed the atoms to about 0.025 eV/Å, and ran climbing-image elastic bands to 0.06, at the one k-point (¼, ¼, ¼) and without the program's default test that a top has only one unstable direction. Its energies are single points with a search for lower electronic states, on a shifted 2×2×2 mesh, with a smooth cutoff centred on 510 eV, and are extrapolated to no smearing. PBEsol and RPBE have the same structures, scaled to the host's volume in that functional, with no relaxation or search of their own, so a very low barrier can come out negative. They start from r²SCAN's state, or for a foreign guest from V to Ni afresh, with a moment on it.", "search": "The learned potential PET-MAD-S 1.6 tried 24 random vacancies, each with up to three of its nearest like atoms. 24 stayed open at both ends of a hop with a barrier, and each took its easiest such hop. r²SCAN ran 12 of them for the host's own atom, and these are among those that it confirmed. So they aren't a fair sample of all its sites, and probably favour that atom over a guest. A guest starts from that atom's band. The potential also relaxed three bowed paths for it, and r²SCAN ran the lowest that went another way, if that was about as low. Other neighbours' hops, and the vacancy's way back round the guest, weren't tried.", "definitions": "The substitution energy is that of exchanging a host atom for the guest, with both elements as reservoirs. It and the binding count from any lower state to which the host relaxed once its atom was put back (host_settled_by_eV). A vacancy's formation energy is against its own element too. The binding is positive where the guest makes the vacancy cheaper to form. The barrier is the path's top over its start. The activation over the host's own atom is the guest's barrier, less that atom's on the same hop and less the binding. An element's reference is its crystal, relaxed in each functional: body-centred cubic Li; hexagonal close-packed Ti. A rate is (kT/h) exp(−barrier/kT), with that prefactor assumed, for a guest that is already at the start. It ignores the hop back, and so is no rate of diffusion. Neighbours lie within 0.45 Å of the sum of the two covalent radii. Charges and volumes are Bader's, and are null where the program warned of unstable basins at or beside the guest, and for Be, whose charges proved erratic. Moments are Hirshfeld's, and in a host that is otherwise no magnet a small one on the cell alone may be an artefact. atoms_near lists those within 3.6 Å of the guest, by their x, y and z from it in Å. band is at the one k-point, and gives each image's distance of the guest from its start in Å, and its energy in eV. Of the other bands, an unfinished one was usually stopped as too high, so its top is no saddle, and one to no well ends under 0.05 eV below its top. band's_warnings are the program's own codes. estimated_change_at_a_relaxed_volume_eV comes from the pressures and the bulk modulus, and isn't included in any value.", "lab_check": "This sort of host hasn't been checked. In metallic glasses, changes between guests in the main method's mean activation over the host's own atom missed those in measured activation energies of diffusion by 105% of their size.", "known_errors": "Sites differ, and one guest's barriers in one host scatter by a median 60% of their mean. A missed path leaves a barrier too high. Twice as many bowed paths from another seed moved 48 barriers by a mean of 0.000 eV (0.0% of their mean size). Going from the one k-point to the mesh moved 1309 barriers of voids and vacancies by a mean of 0.05 eV (5% of their mean size), and a 3×3×3 mesh then moved 16 voids' barriers by a mean of 0.02 eV (1% of their mean size). VASP's r²SCAN, on the same structures, differed from 23 barriers by a mean of 0.005 eV (0.5% of their mean size). The test of a top's order left 13 voids' barriers unchanged, 12 of them in metallic glasses. Three more, in trial cells of nitrides, gave no comparison, as the repeat found a lower start. No larger cell was tried.", "the_host": {"cells": "3 periodic cells with no surface, chosen from four or five for a low energy and no strong Bragg peak, though so small a cell can be partly ordered or demixed. Learned potentials quenched them from the melt (NEP89, under 1 GPa, at about 100 and 500 K/ps). The learned PET-MAD-S 1.6 annealed each briefly and kept whichever of 450 or more local disturbances, swaps of unlike atoms among them, lowered it, and r²SCAN relaxed it to about zero stress. Such a glass can still settle further, and a deposited film can be more porous, less pure or crystalline.", "atoms_in_a_cell": {"B": 80, "Ti": 40}, "in_r²SCAN_without_spin": {"density_g_cm3": 4.17, "one_cell's_rough_bulk_modulus_GPa": 210, "states_at_the_Fermi_level_per_eV_and_atom": 0.28, "mean_Bader_charges_e": {"B": -0.72, "Ti": 1.43}}}, "over_the_hops": {"on_Ti_sites": {"substitution_energy_eV": {"count": 4, "mean": {"r²SCAN": 1.89, "PBEsol": 2.04, "RPBE": 1.81}, "r²SCAN's_range": [1.56, 2.1], "r²SCAN's_standard_error": 0.12, "methods'_agreement_beyond_0.05_eV": {"on_each_member's_sign": {"agree": 4, "disagree": 0}, "on_each_pair's_order": {"agree": 5, "disagree": 0, "too_close_to_tell": 1}}}, "binding_to_the_vacancy_eV": {"count": 4, "mean": {"r²SCAN": 0.0, "PBEsol": 0.01, "RPBE": 0.0}, "r²SCAN's_range": [-0.16, 0.18], "r²SCAN's_standard_error": 0.09, "methods'_agreement_beyond_0.05_eV": {"on_each_member's_sign": {"agree": 4, "disagree": 0}, "on_each_pair's_order": {"agree": 5, "disagree": 0, "too_close_to_tell": 1}}}, "barrier_eV": {"count": 4, "mean": {"r²SCAN": 0.58, "PBEsol": 0.55, "RPBE": 0.56}, "r²SCAN's_range": [0.53, 0.62], "r²SCAN's_standard_error": 0.02, "methods'_agreement_beyond_0.05_eV": {"on_each_member's_sign": {"agree": 4, "disagree": 0}, "on_each_pair's_order": {"agree": 0, "disagree": 2, "too_close_to_tell": 4}}}, "activation_over_the_host's_own_atom_eV": {"count": 4, "mean": {"r²SCAN": -1.14, "PBEsol": -1.19, "RPBE": -1.11}, "r²SCAN's_range": [-1.45, -0.91], "r²SCAN's_standard_error": 0.12, "methods'_agreement_beyond_0.05_eV": {"on_each_member's_sign": {"agree": 4, "disagree": 0}, "on_each_pair's_order": {"agree": 5, "disagree": 0, "too_close_to_tell": 1}}}}}, "hops": [{"hop": 1, "cell": 2, "between_sites_of": "Ti", "doubts": ["Some of these results are doubtful; see the notes after them."], "barrier_eV": {"r²SCAN": 0.62, "PBEsol": 0.5, "RPBE": 0.57}, "end_over_start_eV": {"r²SCAN": 0.63, "PBEsol": 0.5, "RPBE": 0.57}, "substitution_energy_eV": {"r²SCAN": 1.92, "PBEsol": 2.12, "RPBE": 1.85}, "binding_to_the_vacancy_eV": {"r²SCAN": -0.16, "PBEsol": -0.19, "RPBE": -0.16}, "activation_over_the_host's_own_atom_eV": {"r²SCAN": -0.91, "PBEsol": -1.02, "RPBE": -0.9}, "barrier_of_the_host's_own_atom_eV": {"r²SCAN": 1.7, "PBEsol": 1.71, "RPBE": 1.64}, "vacancy's_formation_energy_with_no_guest_eV": {"r²SCAN": 2.41, "PBEsol": 2.81, "RPBE": 2.27}, "log10_of_the_hop's_rate_per_s": {"100 °C": {"r²SCAN": 4.5, "PBEsol": 6.2, "RPBE": 5.2, "spread": 1.7}, "400 °C": {"r²SCAN": 8.5, "PBEsol": 9.4, "RPBE": 8.9, "spread": 0.9}}, "in_r²SCAN": {"with_no_vacancy": {"distance_from_the_site_Å": 0.1, "neighbours": {"B": {"count": 8, "shortest_Å": 2.24, "mean_Å": 2.34}, "Ti": {"count": 7, "shortest_Å": 2.67, "mean_Å": 3.02}}, "charge_e": 0.85, "volume_Å³": 2.9, "moment_μB": 0.0}, "at_the_start": {"neighbours": {"B": {"count": 8, "shortest_Å": 2.2, "mean_Å": 2.34}, "Ti": {"count": 6, "shortest_Å": 2.8, "mean_Å": 3.06}}, "charge_e": 0.85, "volume_Å³": 3.0, "moment_μB": 0.0, "atoms_near": "B -1.29 1.20 -1.32; B 1.36 1.10 1.39; B 0.34 -2.17 0.62; B -0.07 2.04 1.14; B 2.33 0.15 0.22; B -0.57 -1.37 1.88; B 1.93 -1.50 -0.07; B -2.04 -0.43 -1.29; B -1.55 2.30 0.04; Ti -1.90 -2.06 0.12; Ti -0.19 0.48 2.94; Ti 1.79 -1.08 2.18; Ti 0.69 -2.33 -1.81; B 1.49 2.63 0.56; B 2.58 1.71 -0.65; Ti 0.80 2.29 -2.13; Ti -0.54 -0.09 -3.25; B -1.74 -1.87 -2.27"}, "at_the_top": {"neighbours": {"B": {"count": 8, "shortest_Å": 2.19, "mean_Å": 2.35}, "Ti": {"count": 4, "shortest_Å": 2.59, "mean_Å": 2.88}}, "charge_e": 0.86, "volume_Å³": 2.9, "moment_μB": 0.0, "atoms_near": "B 0.28 2.01 -0.83; B -1.37 1.74 -0.10; B 0.26 0.80 -2.16; B -0.36 -0.84 -2.15; B 1.27 -1.74 1.04; B 1.74 1.66 0.29; B -1.89 -1.11 -1.14; B -2.47 0.31 -0.23; B -0.44 -2.09 1.44; B -1.90 -1.67 0.55; Ti -0.09 -2.48 -0.74; B -1.87 1.11 1.51; Ti 1.72 0.12 2.15; Ti 0.05 2.37 1.60; B -2.99 -0.25 1.26; B 3.16 0.69 0.47; Ti -2.01 0.73 -2.51; B 2.16 -2.54 -0.23"}, "moving_most_across_the_top": "B, 5.5 Å from the guest", "at_the_end": {"neighbours": {"B": {"count": 8, "shortest_Å": 2.19, "mean_Å": 2.35}, "Ti": {"count": 4, "shortest_Å": 2.59, "mean_Å": 2.88}}, "charge_e": 0.86, "volume_Å³": 2.9, "moment_μB": 0.0}, "jump_Å": 2.06, "neighbours_left_behind": 8, "other_atoms_that_moved_over_1_Å": [], "band": [[0.0, 0.0], [0.6, 0.24], [1.1, 0.53], [1.8, 0.48], [2.0, 0.47], [2.0, 0.63], [2.0], [2.1, 0.73]], "moved_with_spin": false, "rise_in_the_cell's_pressure_from_start_to_top_GPa": -0.39, "estimated_change_at_a_relaxed_volume_eV": {"barrier": -0.02}}, "notes_on_the_results": {"doubts": ["The motion across the top is chiefly that of other atoms, so the barrier of the hopping atom's own step may differ.", "The end lies under 0.05 eV below the top, on the band or in the single points, so the guest may fall straight back."]}}, {"hop": 2, "cell": 2, "between_sites_of": "Ti", "barrier_eV": {"r²SCAN": 0.58, "PBEsol": 0.41, "RPBE": 0.56}, "end_over_start_eV": {"r²SCAN": -0.28, "PBEsol": -0.37, "RPBE": -0.2}, "substitution_energy_eV": {"r²SCAN": 1.56, "PBEsol": 1.71, "RPBE": 1.49}, "binding_to_the_vacancy_eV": {"r²SCAN": 0.12, "PBEsol": 0.11, "RPBE": 0.11}, "activation_over_the_host's_own_atom_eV": {"r²SCAN": -1.03, "PBEsol": -1.17, "RPBE": -1.04}, "barrier_of_the_host's_own_atom_eV": {"r²SCAN": 1.49, "PBEsol": 1.47, "RPBE": 1.5}, "vacancy's_formation_energy_with_no_guest_eV": {"r²SCAN": 3.32, "PBEsol": 3.61, "RPBE": 3.05}, "log10_of_the_hop's_rate_per_s": {"100 °C": {"r²SCAN": 5.1, "PBEsol": 7.3, "RPBE": 5.3, "spread": 2.2}, "400 °C": {"r²SCAN": 8.8, "PBEsol": 10.1, "RPBE": 8.9, "spread": 1.3}}, "in_r²SCAN": {"with_no_vacancy": {"distance_from_the_site_Å": 0.1, "neighbours": {"B": {"count": 6, "shortest_Å": 2.34, "mean_Å": 2.4}, "Ti": {"count": 6, "shortest_Å": 2.71, "mean_Å": 2.98}}, "charge_e": 0.86, "volume_Å³": 3.1, "moment_μB": 0.0}, "at_the_start": {"neighbours": {"B": {"count": 7, "shortest_Å": 2.32, "mean_Å": 2.42}, "Ti": {"count": 5, "shortest_Å": 2.68, "mean_Å": 2.91}}, "charge_e": 0.85, "volume_Å³": 3.1, "moment_μB": 0.0, "atoms_near": "B 2.31 0.13 -0.18; B -2.31 -0.05 -0.41; B -0.74 2.23 0.38; B 0.31 2.14 -1.03; B 1.74 -0.57 1.60; B 1.08 -1.40 -1.75; B -2.14 -0.99 0.97; B 1.88 1.62 -0.93; Ti 1.58 1.73 1.30; B -2.27 1.38 0.72; Ti -1.26 -2.33 -0.98; Ti -0.72 -0.35 -2.79; B 0.71 0.39 2.87; Ti -1.94 1.84 -1.53; Ti -0.55 -2.16 2.14; B -2.31 0.19 2.36; B -2.74 -0.51 -1.95; B 1.02 -3.01 -1.31"}, "at_the_top": {"neighbours": {"B": {"count": 4, "shortest_Å": 2.11, "mean_Å": 2.21}, "Ti": {"count": 4, "shortest_Å": 2.7, "mean_Å": 3.01}}, "charge_e": 0.85, "volume_Å³": 3.2, "moment_μB": 0.0, "atoms_near": "B 0.74 0.77 1.82; B 0.39 -0.09 -2.09; B 0.15 -1.65 -1.54; B 1.55 1.66 -0.51; B 0.78 -0.81 2.39; Ti -1.42 -0.80 2.15; Ti -2.32 -0.95 -1.17; B -2.64 0.41 0.74; B 2.32 1.46 1.04; B -2.65 1.25 -0.69; B 0.27 -2.41 2.04; Ti 0.61 3.02 1.07; B -0.66 -1.09 -3.01; Ti -0.96 -3.16 0.28; B 3.08 0.96 -0.81; B -0.23 1.84 2.80; Ti -1.56 1.06 -2.90; B 1.11 -3.03 -1.40; B 1.08 3.15 -1.23"}, "moving_most_across_the_top": "the guest", "at_the_end": {"neighbours": {"B": {"count": 7, "shortest_Å": 2.26, "mean_Å": 2.44}, "Ti": {"count": 2, "shortest_Å": 3.21, "mean_Å": 3.24}}, "charge_e": 0.89, "volume_Å³": 3.4, "moment_μB": 0.0}, "jump_Å": 3.51, "neighbours_left_behind": 9, "other_atoms_that_moved_over_1_Å": [], "band": [[0.0, 0.0], [0.1, 0.12], [0.5, 0.33], [1.1, 0.52], [1.6, 0.58], [2.1, 0.49], [2.9, 0.02], [3.4, -0.25], [3.5, -0.39], [3.5, -0.4], [3.5, -0.45]], "moved_with_spin": false, "rise_in_the_cell's_pressure_from_start_to_top_GPa": -0.36, "estimated_change_at_a_relaxed_volume_eV": {"barrier": 0.0}}}, {"hop": 3, "cell": 3, "between_sites_of": "Ti", "barrier_eV": {"r²SCAN": 0.53, "PBEsol": 0.62, "RPBE": 0.54}, "end_over_start_eV": {"r²SCAN": 0.12, "PBEsol": 0.06, "RPBE": 0.11}, "substitution_energy_eV": {"r²SCAN": 1.97, "PBEsol": 2.13, "RPBE": 1.88}, "binding_to_the_vacancy_eV": {"r²SCAN": 0.18, "PBEsol": 0.23, "RPBE": 0.18}, "activation_over_the_host's_own_atom_eV": {"r²SCAN": -1.16, "PBEsol": -1.12, "RPBE": -1.1}, "barrier_of_the_host's_own_atom_eV": {"r²SCAN": 1.51, "PBEsol": 1.51, "RPBE": 1.46}, "vacancy's_formation_energy_with_no_guest_eV": {"r²SCAN": 3.97, "PBEsol": 4.35, "RPBE": 3.72}, "log10_of_the_hop's_rate_per_s": {"100 °C": {"r²SCAN": 5.8, "PBEsol": 4.6, "RPBE": 5.6, "spread": 1.2}, "400 °C": {"r²SCAN": 9.2, "PBEsol": 8.5, "RPBE": 9.1, "spread": 0.7}}, "in_r²SCAN": {"with_no_vacancy": {"distance_from_the_site_Å": 0.2, "neighbours": {"B": {"count": 7, "shortest_Å": 2.18, "mean_Å": 2.31}, "Ti": {"count": 6, "shortest_Å": 2.78, "mean_Å": 3.05}}, "charge_e": 0.85, "volume_Å³": 2.9, "moment_μB": 0.0}, "at_the_start": {"neighbours": {"B": {"count": 8, "shortest_Å": 2.2, "mean_Å": 2.35}, "Ti": {"count": 5, "shortest_Å": 2.83, "mean_Å": 3.09}}, "charge_e": 0.86, "volume_Å³": 3.0, "moment_μB": 0.0, "atoms_near": "B 1.31 0.76 -1.59; B -2.01 0.65 -0.66; B -1.04 1.99 -0.62; B 0.74 -0.89 2.04; B 1.57 0.55 1.67; B -2.16 -0.96 -0.23; B 1.53 -0.97 -1.62; B 0.07 1.73 -1.90; Ti 1.58 -2.31 0.42; B -1.94 -0.77 -1.97; B -0.84 0.01 2.81; Ti -0.16 -2.46 -1.74; Ti -1.50 -2.09 1.83; B -0.53 1.77 2.61; Ti 3.16 0.45 -0.35; Ti -2.78 0.63 1.58; B 1.15 2.18 2.37; Ti -0.02 -0.03 -3.46; B -0.90 3.38 0.39; B -0.61 -3.48 0.24"}, "at_the_top": {"neighbours": {"B": {"count": 8, "shortest_Å": 2.09, "mean_Å": 2.32}, "Ti": {"count": 2, "shortest_Å": 2.84, "mean_Å": 2.92}}, "charge_e": 0.86, "volume_Å³": 3.1, "moment_μB": 0.0, "atoms_near": "B 1.49 -0.60 1.34; B -1.63 0.86 -1.03; B 0.95 -0.41 -1.98; B -0.43 0.48 -2.23; B -1.73 -0.73 -1.48; B 0.85 1.07 1.99; B -0.87 0.78 2.20; B -1.43 2.10 0.06; Ti -2.72 -0.21 0.77; B 0.86 -2.09 1.79; B -1.36 -0.85 2.43; Ti 2.85 -0.58 -0.79; B 2.49 0.74 1.54; B -2.28 -2.13 -0.79; B 1.33 -2.12 -2.13; B -2.12 1.94 1.63; B 1.69 2.53 1.39; Ti 1.45 -3.23 -0.04"}, "moving_most_across_the_top": "the guest", "at_the_end": {"neighbours": {"B": {"count": 8, "shortest_Å": 2.32, "mean_Å": 2.43}, "Ti": {"count": 4, "shortest_Å": 2.87, "mean_Å": 2.94}}, "charge_e": 0.87, "volume_Å³": 3.1, "moment_μB": 0.0}, "jump_Å": 2.63, "neighbours_left_behind": 8, "other_atoms_that_moved_over_1_Å": [], "band": [[0.0, 0.0], [0.1, 0.13], [0.3, 0.26], [0.7, 0.4], [1.2, 0.49], [1.9, 0.29], [2.6, 0.03], [2.6, 0.06]], "band's_warnings": ["neb_end_point"], "moved_with_spin": false, "rise_in_the_cell's_pressure_from_start_to_top_GPa": 0.46, "estimated_change_at_a_relaxed_volume_eV": {"barrier": 0.01}}}, {"hop": 4, "cell": 3, "between_sites_of": "Ti", "barrier_eV": {"r²SCAN": 0.58, "PBEsol": 0.66, "RPBE": 0.57}, "end_over_start_eV": {"r²SCAN": 0.15, "PBEsol": 0.22, "RPBE": 0.16}, "substitution_energy_eV": {"r²SCAN": 2.1, "PBEsol": 2.21, "RPBE": 2.01}, "binding_to_the_vacancy_eV": {"r²SCAN": -0.13, "PBEsol": -0.13, "RPBE": -0.12}, "activation_over_the_host's_own_atom_eV": {"r²SCAN": -1.45, "PBEsol": -1.46, "RPBE": -1.39}, "barrier_of_the_host's_own_atom_eV": {"r²SCAN": 2.16, "PBEsol": 2.25, "RPBE": 2.08}, "vacancy's_formation_energy_with_no_guest_eV": {"r²SCAN": 3.67, "PBEsol": 3.9, "RPBE": 3.43}, "log10_of_the_hop's_rate_per_s": {"100 °C": {"r²SCAN": 5.1, "PBEsol": 4.0, "RPBE": 5.2, "spread": 1.2}, "400 °C": {"r²SCAN": 8.8, "PBEsol": 8.2, "RPBE": 8.9, "spread": 0.7}}, "in_r²SCAN": {"with_no_vacancy": {"distance_from_the_site_Å": 0.1, "neighbours": {"B": {"count": 8, "shortest_Å": 2.18, "mean_Å": 2.32}, "Ti": {"count": 6, "shortest_Å": 2.75, "mean_Å": 2.91}}, "charge_e": 0.84, "volume_Å³": 2.8, "moment_μB": 0.0}, "at_the_start": {"neighbours": {"B": {"count": 8, "shortest_Å": 2.26, "mean_Å": 2.36}, "Ti": {"count": 5, "shortest_Å": 2.75, "mean_Å": 2.94}}, "charge_e": 0.85, "volume_Å³": 3.0, "moment_μB": 0.0, "atoms_near": "B -0.11 -0.09 -2.25; B -0.47 -1.00 1.98; B -0.90 -1.99 0.67; B -1.66 0.41 -1.55; B 1.88 1.37 0.08; B 0.92 -1.41 -1.78; B -1.87 1.61 -0.31; B 0.51 -2.41 -0.43; Ti 1.75 0.20 2.11; B -1.92 1.40 1.46; Ti -1.38 -1.94 -1.60; Ti 0.12 2.36 -1.71; Ti 2.10 0.52 -2.15; Ti -2.95 -0.59 0.73; B -1.38 2.82 0.87; B 1.45 3.05 0.23; Ti 2.76 -2.06 -0.54; Ti 1.12 -2.78 1.96"}, "at_the_top": {"neighbours": {"B": {"count": 6, "shortest_Å": 2.09, "mean_Å": 2.31}, "Ti": {"count": 4, "shortest_Å": 2.53, "mean_Å": 2.95}}, "charge_e": 0.85, "volume_Å³": 3.1, "moment_μB": 0.0, "atoms_near": "B -1.97 0.24 0.64; B 2.01 0.13 -0.83; B -1.81 0.42 -1.14; B -1.63 1.76 0.18; B 1.57 1.81 -0.73; B -0.35 -2.25 1.06; Ti 1.90 -1.19 1.17; Ti 0.27 1.11 -2.65; B -1.51 -0.83 -2.35; B 1.00 0.26 2.77; Ti -1.20 -0.92 2.66; B 0.37 2.87 -1.07; B -0.71 3.14 0.25; B -0.75 -3.20 -0.26; Ti -2.77 -1.81 -0.19; B 0.03 -1.32 -3.09; B 1.84 1.70 2.38; B 2.76 1.23 -1.88"}, "moving_most_across_the_top": "the guest", "at_the_end": {"neighbours": {"B": {"count": 7, "shortest_Å": 2.16, "mean_Å": 2.31}, "Ti": {"count": 5, "shortest_Å": 2.73, "mean_Å": 3.08}}, "charge_e": 0.85, "volume_Å³": 3.0, "moment_μB": 0.0}, "jump_Å": 2.78, "neighbours_left_behind": 10, "other_atoms_that_moved_over_1_Å": [], "band": [[0.0, 0.0], [0.3, 0.06], [1.0, 0.41], [1.6, 0.61], [2.0, 0.5], [2.4, 0.29], [2.8, 0.18]], "moved_with_spin": false, "rise_in_the_cell's_pressure_from_start_to_top_GPa": 0.53, "estimated_change_at_a_relaxed_volume_eV": {"barrier": 0.02}}}], "run_times": ["r²SCAN relaxations and elastic bands in our DFT code, for a hop into a vacancy, 4 runs (119 atoms): 24 to 36 s each on one H200.", "searches for lower electronic states, and single points in r²SCAN, PBEsol and RPBE, in our DFT code, 6 runs (119 to 120 atoms): 23 to 74 s each on one H200.", "a search for paths on the learned potential PET-MAD-S 1.6, 4 runs (119 atoms): 691 to 1,014 s each on 4 vCPUs (AMD EPYC).", "r²SCAN relaxations and elastic bands in our DFT code, for a hop into a vacancy, 4 runs (119 atoms): 20 to 26 s each on one H100.", "searches for lower electronic states, and single points in r²SCAN, PBEsol and RPBE, in our DFT code, 9 runs (119 to 120 atoms): 22 to 65 s each on one H100.", "r²SCAN relaxations in our DFT code, of a guest on the host's site, 4 runs (120 atoms): 63 to 96 s each on 8 vCPUs (AMD EPYC 9755).", "r²SCAN relaxation of an element's crystal in our DFT code, 2 runs (1 to 2 atoms): 8 to 12 s each on 8 vCPUs (AMD EPYC).", "PBEsol relaxation of an element's crystal in our DFT code, 2 runs (1 to 2 atoms): 7 to 8 s each on 8 vCPUs (AMD EPYC).", "RPBE relaxation of an element's crystal in our DFT code, 2 runs (1 to 2 atoms): 6 to 8 s each on 8 vCPUs (AMD EPYC)."]}